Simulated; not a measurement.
{"property": "capture of carriers at a defect's level", "host": "wurtzite AlN", "formula": "AlN", "space_group": "P6_3mc", "defect": "Mg on a site of Al next to Mg on a site of Al", "symbol": "Mg_Al–Mg_Al", "level": "(0/-1)", "series": ["Capture at the levels of Mg_Al–Mg_Al in wurtzite AlN", "Capture at the (0/-1) level of Mg_Al in wurtzite AlN, alone and with a neighbouring defect"], "method": "Every value is calculated by DFT, and not measured, in our plane-wave PAW DFT code. Each is under its method's name: the screened hybrid HSE06; DD-r²SCAN, which is r²SCAN with a share of 1/ε∞ = 0.236 of unscreened exact exchange; the middle-range hybrid HISS; or plain r²SCAN, whose gap is too narrow. The cell has 160 sites, on r²SCAN's lattice, with one mean-value k-point and smooth cutoffs centred on 480 eV (HSE06 and HISS) and 510 eV (DD-r²SCAN and r²SCAN). Each charge's start came from a search of many sites, shapes and spins in r²SCAN and HSE06, on an earlier build. HSE06 relaxed those starts. To find two states that a downhill path joins, one charge's structure is then given the other charge and relaxed. Each method relaxed both states at those spins, and followed each along the line through the minima, with closed shells kept unpolarised. Lower electronic states were searched for at both minima's structures, and not at the other points. The points take a looser SCF tolerance than the default, which moved a test's energy by under 0.2 meV. Where the carrier leaves its orbital on the defect, the difference of the two curves is extended as a straight line. Levels have Kumagai and Oba's correction (Phys. Rev. B 89, 195205), and count from that method's own band edges. The ions beyond the cell are added, as a second vibration that a point charge displaces, to the relaxation energies, Huang–Rhys factors, light, barriers and cross-sections. Cross-sections follow Alkauskas, Yan and Van de Walle (Phys. Rev. B 90, 075202), on each method's anharmonic curves. All take HSE06's electron–phonon coupling with the bands within 26 meV of the edge, uncorrected for the cell's charge, and a point charge's Sommerfeld factor at HSE06's harmonic mean mass. That analysis is by our own code. There is no spin–orbit coupling, dispersion term, vibrational entropy or narrowing of the gap by vibrations.", "lab_check": {"result": "This kind missed most of the marks that were set before it was compared with measurements. Only its levels passed. The figures are HSE06's, mostly for Si, Ge and GaN, and no gate oxide or silicon nitride was checked.", "levels": "Passed in HSE06 and DD-r²SCAN, and missed in the other two. 55 of 57 were found, and missed by 0.13 eV on average (10% of the gap), and by up to 0.67. DD-r²SCAN's missed by 0.13, HISS's by 0.18 and r²SCAN's by 0.28. Differences within a host missed by 0.14 eV, which is 90% of their mean size, though those over 0.2 eV had the right sign in 93% of pairs. The only three in oxides (Ga₂O₃ and ZnO) were all about 0.4 eV too shallow (34 to 71% of their depth). HSE06's gaps of GaN and AlN are 8% too narrow, and the other hybrids' 5 to 16% too wide. Oxides' gaps may be further off.", "relaxation_energies": "Missed. 20 were too large by 0.17 eV on average (53% of the measured mean), as an offset and not a factor, and the other hybrids' were larger still. In GaN about 0.07 eV of that comes from how the measured ones are defined. Changes within a host were good to 28%, and those over 0.1 eV had the right sign in 96% of pairs. Ten phonon energies were 37% too low, largely as they leave out the ions beyond the cell.", "light": "Missed. All 16 energies were too low, by 0.45 eV on average (17%; DD-r²SCAN's missed by 12% and HISS's by 11%) and by up to 1.3 in ZnO, though changes over 0.2 eV within a host all had the right sign. Ten widths in GaN were within 11% on average, but their order was unreliable.", "cross_sections": "Missed badly. 30 of 44 got a value. The 16 that release under three times their relaxation energy were off by a median factor of 10, and by up to 10⁵. The other 14 were off by a median factor of about 6,000, and by up to 10¹⁰ or more, nearly all too low, as were all 7 at attractive centres.", "barriers": "Missed. The cross-sections' own had a value for only 11, which missed by 0.02 eV on average, or as much as their size. Of the 16 classical barriers on the curves, 8 were under 0.1 eV, and the rest were 0.12 to 2.3 eV. So a high barrier or a small cross-section here doesn't show that the real capture is slow."}, "known_error": "A random sample, of 69 levels of 25 defects, was repeated in HSE06 in a cell about twice as large, at one k-point. In gaps over 2 eV the levels moved by 0.3% of the gap on average, the relaxation energies by 1.5% of their mean and the barriers by 5% of theirs. In narrower gaps those were 1.3%, 7% and 27%, the last mostly in a few cases. Cross-sections typically moved under twofold, but at worst by over 10⁵ (in Ge). By the later, fuller set of those repeats, about one in nine distances between the minima, and one in seven Huang–Rhys factors, moved by 10% or more. Searching 26 crossings in all coordinates changed their barriers by about 20% of their mean, and lowered 5 by over 0.1 eV. In a small cell, VASP's HSE06 repeated 172 sums of the two relaxation energies to 0.3% of their mean in the wider gaps, and to 0.5% in the narrower. In one more it ended in another electronic state, and was 55% higher. A barrier that rests on an extended curve is rough. Searching 61 defects again, with three times the random moves, found a lower state at 7 of their 183 stable charges (4%).", "definitions": "Q is the mass-weighted distance along the straight line from the higher charge's minimum (x = 0) to the lower's (x = 1). A charge's relaxation energy is its energy at the other's structure above its own minimum. Its phonon energy is from the cell's curvature along Q about that minimum, and its Huang–Rhys factor counts the phonons in its relaxation. A barrier on the curves is the least classical energy at which the two states meet, with the carrier at its band's edge. Tunnelling or a crossing off the line can make a real activation energy far lower, and a repulsive centre's field adds to it. Marcus's is (released − λ)²/4λ, for the mean relaxation energy λ, where the two are within twofold. A capture is inverted if it releases more than the final charge's relaxation energy. Light's energies are vertical ones, between the level and that band's edge. They're given where they lie in the gap and both charges keep the carrier on the defect, and don't show that it glows. A width is at half height, for a Gaussian. It takes one vibration along the line for all those in the cell, and so is narrower than they would give wherever soft and stiff ones both take part. A cross-section is for direct capture by many phonons alone, into one final structure, and is the coefficient over √(3kT/m), with the density-of-states mass. It leaves out capture through excited or hydrogen-like states, other vibrations, Auger capture and light, so a real one can be far larger. The carrier is taken to be in its band, though many oxides trap holes by themselves. A host's atom between the sites, with an empty site beside it, has sometimes just swung aside by about 1 Å, with its bonds whole. A small v is a vacancy.", "notes_with_values_in_HSE06_unless_they_name_another_method": ["Some of these results are doubtful; see the notes after them."], "band_gap_eV": {"HSE06": 5.59, "DD-r²SCAN": 6.65, "HISS": 6.62, "r²SCAN": 4.91}, "level_above_valence_band_eV": {"HSE06": 0.51, "DD-r²SCAN": 1.0, "HISS": 0.9, "r²SCAN": 0.2}, "distance_between_the_minima_u½Å": {"HSE06": 1.23, "DD-r²SCAN": 1.42, "HISS": 1.58, "r²SCAN": 0.42}, "longest_move_of_an_atom_Å": {"HSE06": 0.14, "DD-r²SCAN": 0.18, "HISS": 0.22, "r²SCAN": 0.03}, "part_of_each_relaxation_energy_from_ions_beyond_the_cell_eV": 0.2, "states": [{"charge": 0, "net_spin_μB": 2, "structure_in_HSE06": "One Mg lies on a 4-fold site of Al, with 4 N at 1.97 to 2.29 Å. One Mg lies on a 4-fold site of Al, with 4 N at 1.99 to 2.19 Å. Those two atoms are 3.03 Å apart.", "relaxation_energy_eV": {"HSE06": 0.46, "DD-r²SCAN": 0.65, "HISS": 0.81, "r²SCAN": 0.25}, "phonon_energy_meV": {"HSE06": 45, "DD-r²SCAN": 46, "HISS": 46, "r²SCAN": 50}, "Huang_Rhys_factor": {"HSE06": 7.5, "DD-r²SCAN": 11.0, "HISS": 15.0, "r²SCAN": 2.8}}, {"charge": -1, "net_spin_μB": 1, "structure_in_HSE06": "One Mg lies on a 4-fold site of Al, with 4 N at 2.00 to 2.06 Å. One Mg lies on a 4-fold site of Al, with 4 N at 1.99 to 2.14 Å. Those two atoms are 3.11 Å apart.", "relaxation_energy_eV": {"HSE06": 0.67, "DD-r²SCAN": 0.86, "HISS": 1.0, "r²SCAN": 0.27}, "phonon_energy_meV": {"HSE06": 56, "DD-r²SCAN": 58, "HISS": 58, "r²SCAN": 57}, "Huang_Rhys_factor": {"HSE06": 10.0, "DD-r²SCAN": 13.0, "HISS": 16.0, "r²SCAN": 3.0}}], "electron_capture": {"reaction": "Mg_Al–Mg_Al(0) + e⁻ → Mg_Al–Mg_Al(-1)", "centre": "neutral", "energy_released_eV": {"HSE06": 5.09, "DD-r²SCAN": 5.65, "HISS": 5.71, "r²SCAN": 4.7}, "barrier_rests_on_an_extended_curve_in": "HSE06, DD-r²SCAN, HISS and r²SCAN", "barrier_on_the_curves_eV": {"HSE06": "over 2.5", "DD-r²SCAN": "over 2.5", "HISS": "over 2.5", "r²SCAN": "over 2.5"}, "Marcus's_barrier_eV": {"HSE06": "over 2.5", "DD-r²SCAN": "over 2.5", "HISS": "over 2.5", "r²SCAN": "over 2.5"}, "emitted_light_eV": {"HSE06": 4.42, "DD-r²SCAN": 4.79, "HISS": 4.71, "r²SCAN": 4.43}, "its_width_at_0_K_eV": {"HSE06": 0.49, "DD-r²SCAN": 0.53, "HISS": 0.57, "r²SCAN": 0.39}, "absorbed_light_that_frees_the_carrier_eV": {"HSE06": 5.54, "DD-r²SCAN": 6.3, "HISS": 6.52}, "doubts_on_the_cross_section": "In HSE06 the capture releases over three times its relaxation energy, where one vibration gives far too little, and other routes usually take over.", "direct_multiphonon_cross_section_at_300_K_cm²": {"HSE06": "under 1e-24", "DD-r²SCAN": "under 1e-24", "HISS": "under 1e-24", "r²SCAN": "under 1e-24"}, "in_HSE06": {"coupling_eV_per_u½Å": 0.0043, "coupling_taken_at": "Mg_Al–Mg_Al(0)", "Sommerfeld_factor_at_300_K": 1.0}}, "hole_capture": {"reaction": "Mg_Al–Mg_Al(-1) + h⁺ → Mg_Al–Mg_Al(0)", "centre": "attractive", "energy_released_eV": {"HSE06": 0.51, "DD-r²SCAN": 1.0, "HISS": 0.9, "r²SCAN": 0.2}, "barrier_rests_on_an_extended_curve_in": "HSE06, DD-r²SCAN and HISS", "barrier_on_the_curves_eV": {"HSE06": 0.0, "DD-r²SCAN": 0.04, "HISS": 0.0, "r²SCAN": 0.0}, "Marcus's_barrier_eV": {"HSE06": 0.0, "DD-r²SCAN": 0.02, "HISS": 0.0, "r²SCAN": 0.0}, "emitted_light_eV": {"DD-r²SCAN": 0.35, "HISS": 0.09}, "absorbed_light_that_frees_the_carrier_eV": {"HSE06": 1.18, "DD-r²SCAN": 1.86, "HISS": 1.91, "r²SCAN": 0.47}, "doubts_on_the_cross_section": "A value over 2.7e-14 cm² passes what s-wave scattering allows at 300 K, so it only shows that the capture is very fast.", "direct_multiphonon_cross_section_at_300_K_cm²": {"HSE06": 1e-12, "DD-r²SCAN": 5.6e-13, "HISS": 1.4e-12, "r²SCAN": 1.7e-13}, "its_range_among_the_hybrids_in_decades": 0.4, "in_HSE06": {"coupling_eV_per_u½Å": 0.11, "coupling_taken_at": "Mg_Al–Mg_Al(0)", "Sommerfeld_factor_at_300_K": 16.0, "coefficient_at_300_K_cm³_per_s": 9.5e-06, "cross_section_cm²": {"150 K": 2.1e-12, "450 K": 6.5e-13}, "its_activation_energy_near_300_K_eV": -0.03}}, "agreement_between_methods": {"the_level_lies": {"in the gap's lower half": "HSE06, DD-r²SCAN, HISS and r²SCAN"}, "the_lower_barrier_on_the_curves_is": {"the hole's": "HSE06, DD-r²SCAN, HISS and r²SCAN"}, "the_electron's_capture_is": {"inverted": "HSE06, DD-r²SCAN, HISS and r²SCAN"}, "the_hole's_capture_is": {"inverted": "HSE06, DD-r²SCAN and HISS", "not inverted": "r²SCAN"}, "range_of_λ_among_the_hybrids_as_percent_of_its_mean": 46}, "atoms_in_HSE06": {"orbital_that_takes_the_carrier": "By Löwdin's projections at x = 0.5 and one k-point, which can make like atoms differ, it has 41% on N7 (mostly p), 9% on N1 (mostly p), 8% on N2 (mostly p) and 5% on N6 (mostly p), and 6% on the half of the atoms that is furthest from the defect.", "bonds_and_near_distances_that_change_most_Å_from_0_to_-1": ["N7–Mg1 2.289 → 2.061", "Al3–N7 1.912 → 1.849", "N6–Mg2 2.194 → 2.138", "Al1–N7 1.912 → 1.865", "Al2–N7 1.909 → 1.864", "N6–Mg1 2.021 → 2.065"], "columns": "atom | place at x = 0, in Å from the defect's middle | move to x = 1, in Å | moments at x = 0 and 1, in μB | Bader charges likewise", "nearest_atoms": ["Mg1 | -0.79 -0.46 1.21 | -0.03 -0.01 0.14 | 0.05 0.02 | 1.68 1.68", "Mg2 | 0.79 0.46 -1.21 | -0.03 -0.02 0.04 | 0.04 0.03 | 1.68 1.68", "N1 | -2.44 0.54 0.80 | 0.00 0.00 -0.03 | 0.05 0.00 | -2.43 -2.47", "N2 | -0.76 -2.39 0.80 | 0.00 0.00 -0.03 | 0.05 0.00 | -2.43 -2.47", "N3 | 2.46 -0.51 -1.68 | -0.01 0.00 0.00 | 0.04 0.04 | -2.43 -2.44", "N4 | -0.89 -0.51 -1.64 | -0.01 -0.01 -0.04 | 0.01 0.00 | -2.47 -2.47", "N5 | 0.80 2.40 -1.68 | 0.00 -0.01 0.00 | 0.04 0.03 | -2.43 -2.44", "N6 | 0.94 0.55 0.98 | -0.01 -0.01 -0.02 | 0.62 0.62 | -1.86 -1.86", "N7 | -0.76 -0.44 3.50 | 0.02 0.01 -0.09 | 0.59 0.07 | -1.92 -2.42", "Al1 | -0.76 -2.31 3.90 | 0.01 0.08 0.00 | 0.02 0.00 | 2.48 2.48", "Al2 | -2.38 0.50 3.90 | 0.07 -0.04 0.00 | 0.02 0.00 | 2.48 2.48", "Al3 | 0.85 0.49 3.90 | -0.05 -0.03 0.00 | 0.03 0.01 | 2.48 2.48"]}, "curves_in_HSE06": {"columns": "x | Q in u½Å | the cell's energy in eV above its own minimum, of Mg_Al–Mg_Al(0) | of Mg_Al–Mg_Al(-1). Brackets mark a point that the curve leaves out, as one charge's electrons are changing their state there or before it, and a dash one that wasn't obtained.", "points": ["-2.63 | -3.23 | 2.594 | –", "-1.92 | -2.36 | 1.396 | –", "-1.26 | -1.55 | 0.601 | (1.740)", "-0.63 | -0.78 | 0.151 | (1.042)", "0.00 | 0.00 | 0.000 | 0.468", "0.25 | 0.31 | 0.022 | 0.280", "0.50 | 0.61 | 0.085 | 0.131", "0.75 | 0.92 | 0.174 | 0.034", "1.00 | 1.23 | (0.258) | 0.000", "1.51 | 1.85 | (0.462) | 0.163", "1.97 | 2.41 | – | 0.629", "2.40 | 2.95 | – | 1.433", "2.82 | 3.47 | – | 2.642"]}, "host_crystal": {"primitive_cell_Å": ["3.1071 0.0000 0.0000", "-1.5536 2.6908 0.0000", "0.0000 0.0000 4.9789"], "supercell_matrix": [[-4, 0, 0], [1, -2, 2], [2, 5, 0]], "nearest_image_Å": 12.4, "means_over_directions_in_r²SCAN": {"optical_permittivity": 4.24, "static_permittivity": 8.23, "mean_longitudinal_optical_phonon_meV": 113}, "masses_of_one_band_and_valley_in_HSE06": {"electron": {"density_of_states": 0.3, "harmonic_mean": 0.3}, "hole": {"density_of_states": 1.6, "harmonic_mean": 0.64}}}, "notes_on_the_results": {"notes_with_values_in_HSE06_unless_they_name_another_method": ["In HSE06 and DD-r²SCAN the carrier changes its orbital on the defect between the minima. The curves keep to one orbital, so barriers beyond that change are less sure."]}, "run_times": ["HSE06 relaxation and search for lower electronic states in our DFT code, 3 runs (160 atoms): 19 to 25 s each on one H100.", "HSE06 in our DFT code: both charges' relaxations, the points of both curves, and the searches for lower electronic states (160 atoms): 221 s on one H100.", "HSE06 relaxation of the perfect supercell, and band edges in the primitive cell, in our DFT code (160 atoms): 16 s on one H200.", "HSE06 electron–phonon couplings with the band edges in our DFT code (160 atoms): 105 s on one H100.", "DD-r²SCAN in our DFT code: both charges' relaxations, the points of both curves, and the searches for lower electronic states (160 atoms): 177 s on one H100.", "DD-r²SCAN relaxation of the perfect supercell, and band edges in the primitive cell, in our DFT code (160 atoms): 17 s on one H200.", "HISS in our DFT code: both charges' relaxations, the points of both curves, and the searches for lower electronic states (160 atoms): 209 s on one H100.", "HISS relaxation of the perfect supercell, and band edges in the primitive cell, in our DFT code (160 atoms): 34 s on one H200.", "r²SCAN in our DFT code: both charges' relaxations, the points of both curves, and the searches for lower electronic states (160 atoms): 429 s on 32 vCPUs (Intel Xeon 6975P-C).", "r²SCAN relaxation of the perfect supercell, and band edges in the primitive cell, in our DFT code (160 atoms): 12 s on one H200."]}